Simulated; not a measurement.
{"formula": "CoRh2Ir", "space_group": "I4/mmm", "property": "plasma frequency and Fermi velocity", "method": {"name": "r²SCAN", "program": "The DFT code and BoltzTraP2 26.3.1", "known_error": "In our tests on 28 metals, its plasma frequencies missed the measured ones by 13% in the median and were mostly too high, most of all in the magnets Fe and FeSn, at 1.7 and 2.6 times the measured."}, "notes": ["BoltzTraP2 interpolated the bands from 4337 irreducible k-points. The sums over the Fermi surface are at 300 K, without spin–orbit coupling. The plasma frequency is Drude's, unscreened. All electrons are taken to have one mean free path λ, which isn't calculated. Correlations that make electrons heavier are left out.", "These are the figures of the magnetic order that is given, and can change much with that order.", "The remaining notes are on the crystal's structure and ground state.", "r²SCAN puts the magnetic metals Cr, Fe and Co too low in energy beside many of their compounds, so one that has been made can seem unstable, most of all where that element is among its competing phases.", "r²SCAN can give a metal moments that are too large, or that the real one lacks, and can choose the wrong order."], "caution": "The crystal's structure or ground state is in some doubt; see the notes after the results.", "values": {"plasma_frequency_eV": 4.06, "rms_fermi_velocity_1e5_m_per_s": 3.14, "resistivity_times_mean_free_path_1e-16_ohm_m2": 10.3, "lowest_plasma_frequency_eV": 3.9, "highest_plasma_frequency_eV": 4.14, "resistivity_times_mean_free_path_along_best_axis_1e-16_ohm_m2": 9.96, "resistivity_times_mean_free_path_along_worst_axis_1e-16_ohm_m2": 10.9}, "structure": {"cell": {"a": 3.756, "c": 7.524}, "sites": [["Co", "2a", 0, 0, 0], ["Rh", "4d", 0, 0.5, 0.25], ["Ir", "2b", 0, 0, 0.5]], "relaxed_in": "r²SCAN", "starting_structure": "a calculated one from the Alexandria database"}, "ground_state": {"method": "r²SCAN", "program": "dft", "energy_above_hull_meV_per_atom": 41, "magnetic_order": "antiferromagnetic"}, "notes_on_the_results": {"notes": ["The plasma frequency is 4.14 eV in the ab plane and 3.90 along c, with a root mean square of 4.06. On their own k-mesh, these sums have 0.85 states per eV and atom at the Fermi level.", "The resistivity times λ is 9.96 × 10⁻¹⁶ Ω m² in the ab plane and 10.9 along c, with a harmonic mean of 10.3.", "The remaining notes are on the crystal's structure and ground state.", "In its magnetic order, a distortion strains the crystal by up to 0.3% and shifts atoms by up to 0.01 Å, which is averaged out in the structure that is given."]}, "run_times": {"this_property": ["r²SCAN single point with band energies, 17 runs (8 atoms, 882 k-points, spin-polarised): from 27 s (bands at 542 k-points) to 38 s (bands at 307 k-points) on 16 vCPUs (AMD EPYC), summing to 9.1 min.", "BoltzTraP2, band interpolation and Boltzmann transport, 3 runs (8 atoms, 18 bands): from 5 s (216 irreducible k-points) to 11 s (1,440 irreducible k-points) on 4 vCPUs (AMD EPYC), summing to 22 s.", "BoltzTraP2, band interpolation and Boltzmann transport (8 atoms, 18 bands, 4,337 irreducible k-points): 46 s on 32 vCPUs (AMD EPYC).", "Together these used 2.9 vCPU-hours."]}}